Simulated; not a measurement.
{"step": "CHCHCCH* + O* → CHCCHC* + OH*", "face": "Ir(100)", "about": "Part of a network of reactions for the thermal atomic layer deposition of Ir on itself. The slab was cut from the crystal at rev-vdW-DF2's lattice (a = 3.859 Å), and is 7.7 Å thick, with its lowest 60% of atoms held. In rev-vdW-DF2 its surface energy is 22% above that of the lowest face that was tried, (111). In rev-vdW-DF2's tests of this slab with Cl, CO and an adatom, a finer k-mesh than the energies' moved an energy of adsorption by up to 0.009 eV (0.5%), a wider cell (where the site was the same) by 0.02 eV (0.9%), and more held layers by 0.06 eV (3.3%), where the percentages are of those energies' mean size. This face is as it was cut. A real clean Ir(100) takes on a denser, nearly hexagonal top layer, which many adsorbates undo, and which wasn't calculated.", "method": "Plane-wave PAW DFT in our DFT code. rev-vdW-DF2 made the structures and vibrations, from starts that learned potentials proposed, and r²SCAN+rVV10, optB88-vdW and RPBE are single points on those structures. optB88-vdW is close kin to rev-vdW-DF2, so their agreement shows little, and RPBE has no dispersion, so it binds large fragments too weakly. A star marks what is adsorbed. Each fragment is alone in its cell on a clean face, where a film that grows is crowded and rough. Energies are electronic, with no zero-point energy unless they say so. The slab is Ir80, with its lowest 48 atoms held, in a cell of 1.19 nm² by 25 Å, with a dipole correction. Its k-mesh is 2×2 shifted for structures and 3×3 shifted for energies, which are extrapolated from a Gaussian smearing of 0.2 eV. Each energy had a search for lower electronic states. rev-vdW-DF2's also tested for a magnet, and the other methods have spin only where it found one. Wavenumbers are with the slab held still, so by the reduced mass the stretch of a bond to one of its atoms is too low, by up to about half where that atom is much the lighter. Reactants and products are each at their lowest found, and apart, from runs that aren't among those timed here. Atoms count as bonded within 1.22 times the sum of their covalent radii plus 0.1 Å, and hollows of different stacking aren't told apart.", "search": "The learned potential PET-MAD began 18 scans and 40 guesses with the bonds half made, and refined the lowest, which it also tried at 24 other places. Another learned potential climbed from 32 copies of the lowest tops. DFT tried 3 of the lowest paths, and a lower one may exist. Moves between sites and conformers are taken to be faster than the step. One calculator jumped between all these structures, which is the likely cause of any warning on its trajectory's energy.", "known_errors": ["Against 15 barriers of small molecules on Ru, Rh, Ir and NiAl, derived from measurements (three are those of functionals that match molecular beams, one of them RPBE), the mean absolute error was 0.41 eV (46% of the mean size) in rev-vdW-DF2, 0.50 (55%) in r²SCAN+rVV10, 0.35 (39%) in optB88-vdW and 0.16 (18%) in RPBE. On average rev-vdW-DF2 put the 7 from the gas 0.56 eV (77%) too low, the 5 splittings on the surface 0.29 eV (31%) too low and the 3 recombinations 0.28 eV (22%) too high. In rev-vdW-DF2, 29 differences between them of over 0.2 eV (0.87 on average) were 58% off, and 86% had the right sign. So rev-vdW-DF2 missed our pass mark (0.2 eV and 25%, with differences under 50% off and 85% right in sign). RPBE met it. Trends between faces are barely tested. No measured case had a halogen, a precursor or a large ligand, or was on Mo or a silicide.", "A random 162 steps were searched again on PET-MAD alone, about three times as hard and from another seed. In rev-vdW-DF2 its top was over 0.1 eV lower (about 14% of a typical barrier) in 24, and that much higher in 11. Only 10 of the lower ones were converged saddles that lead to the products, and those were at most 0.5 eV lower.", "As a test of the program alone, VASP made r²SCAN+rVV10 single points on the same structures for 1099 steps of smaller fragments without spin. Its barriers differed from our DFT code's by a mean 0.004 eV (0.6% of their mean size), and by at most 0.03."], "outcome": "The top is a saddle that was converged on DFT's forces, with a negative curvature along its mode. DFT relaxations from its two sides gave the structures before and after it. Those could stop at 0.05 eV/Å, so either may be a shelf and no true minimum.", "top_above_the_reactants_eV": {"rev-vdW-DF2": 1.01, "r²SCAN+rVV10": 1.0, "optB88-vdW": 1.06, "RPBE": 1.05, "range": "0.06 eV, 6% of their mean size (0.06 eV without RPBE)"}, "reaction_energy_eV": {"rev-vdW-DF2": 0.15, "r²SCAN+rVV10": 0.07, "optB88-vdW": 0.2, "RPBE": 0.14, "range": "0.13 eV, 93% of their mean size (0.13 eV without RPBE)", "signs": "agree"}, "rates": {"about": "By transition-state theory, at kT/h over the highest in free energy of the top and the two sides, with no tunnelling, diffusion or count of equivalent paths. Where two fragments meet, a constant is per site, and is to be multiplied by both coverages. The adsorbate's atoms vibrate harmonically on a rigid slab, with imaginary modes and those under 50 cm⁻¹ raised to that, which understates the entropy of what is loosely bound.", "°C": [200, 300, 400], "forward": {"rev-vdW-DF2_zero_point_change_to_the_top_eV": -0.12, "rev-vdW-DF2_prefactor_over_the_top_at_300_°C_per_s": "4.4e+12", "log10_rate_constant_per_s": {"rev-vdW-DF2": [3.1, 4.8, 6.0], "r²SCAN+rVV10": [3.2, 4.8, 6.0], "optB88-vdW": [2.5, 4.3, 5.6], "RPBE": [2.6, 4.4, 5.7], "range": [0.7, 0.5, 0.4], "range_without_RPBE": [0.7, 0.5, 0.4]}}, "backward": {"rev-vdW-DF2_zero_point_change_to_the_top_eV": -0.12, "rev-vdW-DF2_prefactor_over_the_top_at_300_°C_per_s": "3.0e+12", "log10_rate_constant_per_s": {"rev-vdW-DF2": [4.6, 6.0, 6.9], "r²SCAN+rVV10": [3.9, 5.4, 6.4], "optB88-vdW": [4.6, 6.0, 7.0], "RPBE": [4.0, 5.5, 6.5], "range": [0.7, 0.6, 0.6], "range_without_RPBE": [0.7, 0.6, 0.6]}}}, "in_rev-vdW-DF2": {"apart": {"CHCHCCH*": "C to 2 Ir (×3); C to 1 Ir", "O*": "O to 2 Ir", "CHCCHC*": "C to 3 Ir; C to 1 Ir; C to 2 Ir (×2)", "OH*": "O to 2 Ir"}, "along_the_path": {"before": {"eV_against_the_top_on_the_structures_mesh": -0.7, "parting_C6–H7_Å": 1.1, "forming_H7–O8_Å": 2.27, "bonded": "C to 2 Ir (×3); C to 1 Ir; O to 2 Ir"}, "top": {"eV_against_the_top_on_the_structures_mesh": 0.0, "parting_C6–H7_Å": 1.38, "forming_H7–O8_Å": 1.23, "bonded": "C to 2 Ir (×3); C to 1 Ir; O to 2 Ir"}, "after": {"eV_against_the_top_on_the_structures_mesh": -0.5, "parting_C6–H7_Å": 2.38, "forming_H7–O8_Å": 0.98, "bonded": "C to 2 Ir (×3); C to 1 Ir; O to 2 Ir"}}, "at_the_top": {"bonds_to_the_slab_Å": {"C1–Ir(s)": [2.07, 2.16], "C3–Ir(s)": [2.03, 2.14], "C4–Ir(s)": [2.18], "C6–Ir(s)": [1.96, 2.15], "O8–Ir(s)": [2.01, 2.05]}, "own_bonds_Å": {"C1–H2": 1.1, "C1–C3": 1.47, "C3–C4": 1.46, "C4–H5": 1.1, "C4–C6": 1.43, "C6–H7": 1.38, "H7–O8": 1.23}, "bader_charge_e": -1.19, "bader_charges_e": {"C1": -0.24, "H2": 0.07, "C3": -0.21, "C4": -0.04, "H5": 0.08, "C6": -0.41, "H7": 0.4, "O8": -0.83}, "work_function_eV": {"clean": 5.81, "with_it": 5.36}, "d_band_centre_of_the_bonded_atoms_when_clean_eV": -2.02, "largest_move_of_a_slab_atom_Å": 0.16, "wavenumbers_cm-1": "1420i 268 277 333 356 378 457 473 504 509 535 618 648 732 871 990 1058 1163 1171 1229 1255 1280 2987 3000", "structure_Å": "C1 0.00 0.00 1.55; H2 0.02 -0.52 2.52; C3 0.02 1.47 1.48; C4 1.01 2.30 2.16; H5 1.58 1.84 2.98; C6 1.52 3.50 1.57; H7 2.87 3.57 1.81; O8 4.06 3.45 1.51; Ir(s) -1.27 -0.69 0.06; Ir(s) 1.43 -0.70 0.08; Ir(s) -1.31 2.05 0.05; Ir(s) 1.57 1.95 0.08; Ir(s) 1.39 4.82 0.13; Ir(s) 4.23 2.00 0.07; Ir(s) 4.23 4.85 0.08"}}, "run_times": ["a search for a fragment's poses with the learned potential PET-MAD (87 atoms): 929 s on 16 vCPUs (Intel Xeon).", "a search for a step's saddles with the learned potential PET-MAD (88 atoms): 589 s on 16 vCPUs (Intel Xeon).", "rev-vdW-DF2 search for a saddle and its ends in our DFT code, with the learned potential PET-MAD choosing the steps (88 atoms): 1,536 s on 16 vCPUs (Intel Xeon).", "rev-vdW-DF2 relaxation of a slab in our DFT code (80 atoms): 58 s on 16 vCPUs (Intel Xeon).", "rev-vdW-DF2 single point on a slab in our DFT code, with a search for lower electronic states, 3 runs (80 to 88 atoms): 29 to 1,497 s each on 16 vCPUs (AMD EPYC, Intel Xeon).", "r²SCAN+rVV10 single point on a slab in our DFT code, with a search for lower electronic states, 2 runs (80 to 88 atoms): 193 to 315 s each on 16 vCPUs (AMD EPYC).", "optB88-vdW single point on a slab in our DFT code, with a search for lower electronic states, 2 runs (80 to 88 atoms): 49 to 77 s each on 16 vCPUs (AMD EPYC).", "RPBE single point on a slab in our DFT code, with a search for lower electronic states, 2 runs (80 to 88 atoms): 49 to 56 s each on 16 vCPUs (AMD EPYC).", "searches for saddles and their ends with a learned potential, and not DFT (88 atoms): 11 s on one shared H100.", "rev-vdW-DF2 force constants of an adsorbate by finite differences in our DFT code, 2 runs (88 atoms): 628 to 950 s each on 16 vCPUs (AMD EPYC, Intel Xeon)."]}